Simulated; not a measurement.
{"material": "amorphous Si₀.₆Hf₀.₄O₂ on Ga₂AsP", "family": "amorphous insulators on silicon, germanium and other cubic channels", "design": {"channel": "Ga2AsP", "host": "Si", "guest": "Hf", "share": 0.4, "nitrogen": 0}, "what": "one periodic stack of amorphous Si₀.₆Hf₀.₄O₂ and Ga₂AsP(001), with two interfaces", "formula": "Ga48Hf18As20O102P20Si27", "method": "A stack is periodic, with two abrupt interfaces on Ga₂AsP(001), and has no native oxide, interlayer, hydrogen or fixed charge. Both of the channel's faces end in Ga. The insulator has just enough extra anions to take the electrons of the faces' cut bonds. The channel is an unstrained, ordered cell of eight atoms, and not a random alloy. The insulator was melted and quenched between the faces by the learned potential PET-MAD, with every mass set to 25 u, under restraints that keep the channel whole, its back bonds free of anions, the anions apart and the film unpolarised. Then r²SCAN relaxed it for up to about eight steps at one k-point, with the channel's inner planes held, and lined up the two sides by the potentials at their atoms. The insulator's edges are medians over 6 cells of the glass alone, which PET-MAD quenched and r²SCAN relaxed. They are from PBE0 with 1/ε∞ of exact exchange, in one snapshot of PET-MAD's zero-point and 300 K vibrations. The channel's edges are HSE06's at r²SCAN's lattice, with the valence edge raised as spin–orbit coupling raises r²SCAN's. The code is our DFT code, but for the channel's lattice and spin–orbit shift and the glass's ε∞, which are VASP's.", "check_against_measurements": {"summary": "This method failed its check, against internal photoemission from one group on 12 channels and photoemission from seven groups on silicon. Between channels, a change in the insulator's conduction edge over the channel's valence edge was 0.68 eV off (root mean square), where 0.5 was allowed and predicting no change gives 0.70. A change of insulator was 0.69 eV off for electrons, against 0.64, and 0.87 for holes, against 0.92. Without silica, both were about twice as far off as predicting no change. Against internal photoemission, the conduction edges of insulators other than silica lay 0.5 eV too low on silicon, on average, and 0.5 eV too high on germanium. Barriers for holes were 0.7 eV too high on average, and Al₂O₃'s and HfO₂'s on silicon 0.9 to 2.3 eV too high. Nine of the alloy channels weren't compared, SiGe among them. The channel's gap, which the barrier for electrons subtracts, is unchecked, as are the density, the permittivity and the bonds.", "properties": {}}, "caveats": ["The potential feels no long-range field, and it sets where the ions near the interface end up, and so the interface's dipole. Melting eight pairs again in r²SCAN moved their mean barriers by up to 0.7 eV, and the standard errors leave that out.", "A stack has a gap if r²SCAN gives it over 0.3 eV at its one k-point. The others are averaged in, and the mean is unsound if they are the majority.", "By our own rule, a cell is partly crystallised if its cations' strongest Bragg peak is over half a perfect crystal's. Glassy ones have 0.15 to 0.4 of it, and some lie between.", "The hybrid's gaps of these glasses can miss those of real films by about 2 eV either way. Silica's is 9.9 eV against a measured 8.9 (Afanas'ev and Stesmans, 2000)."], "this_stack": {"electron_barrier_ev": 2.534, "hole_barrier_ev": 3.632, "r2scan_gap_at_one_k_point_ev": 2.122}, "mean_of_all_stacks": {"electron_barrier_ev": 2.679, "hole_barrier_ev": 3.487, "percent_with_a_gap": 100.0}, "partly_crystallised": false, "strongest_bragg_peak_of_the_cations": 0.297, "mean_atom_of_the_channel_faces": {"bonds_to_insulator_anions": 1.938, "bonds_to_insulator_cations": 0.062, "bonds_along_the_face": 0.0, "share_with_under_four_bonds": 0.062}, "largest_force_left_ev_angstrom": 0.017, "quench_ps": 13.8, "structure_from_learned_potential": {"lattice_angstrom": [[11.115, 0.0, 0.0], [0.0, 11.115, 0.0], [0.0, 0.0, 33.995]], "sites_fractional": [["Ga", 0.0561, 0.0159, 0.4142], ["Ga", 0.2561, 0.2341, 0.414], ["Ga", 0.0099, 0.489, 0.4093], ["Ga", 0.2654, 0.7759, 0.4023], ["Ga", 0.49, 0.9822, 0.4076], ["Ga", 0.7715, 0.2835, 0.3948], ["Ga", 0.5139, 0.5268, 0.4184], ["Ga", 0.7541, 0.7456, 0.4085], ["P", 0.1377, 0.3706, 0.3711], ["As", 0.3846, 0.1284, 0.3675], ["P", 0.1294, 0.8858, 0.3643], ["As", 0.383, 0.625, 0.3701], ["P", 0.6125, 0.3857, 0.3681], ["As", 0.8834, 0.1135, 0.3734], ["P", 0.6249, 0.8659, 0.3687], ["As", 0.8927, 0.6309, 0.3678], ["Ga", 0.0081, 0.2487, 0.3293], ["Ga", 0.2532, 0.0092, 0.326], ["Ga", 0.0098, 0.7561, 0.3258], ["Ga", 0.2467, 0.4996, 0.3286], ["Ga", 0.5064, 0.252, 0.3264], ["Ga", 0.7455, 0.999, 0.3291], ["Ga", 0.5067, 0.7485, 0.3265], ["Ga", 0.7502, 0.5072, 0.328], ["P", 0.125, 0.125, 0.2861], ["As", 0.375, 0.375, 0.2861], ["P", 0.125, 0.625, 0.2861], ["As", 0.375, 0.875, 0.2861], ["P", 0.625, 0.125, 0.2861], ["As", 0.875, 0.375, 0.2861], ["P", 0.625, 0.625, 0.2861], ["As", 0.875, 0.875, 0.2861], ["Ga", 0.0044, 0.0, 0.2452], ["Ga", 0.2456, 0.25, 0.2452], ["Ga", 0.0044, 0.5, 0.2452], ["Ga", 0.2456, 0.75, 0.2452], ["Ga", 0.5044, 0.0, 0.2452], ["Ga", 0.7456, 0.25, 0.2452], ["Ga", 0.5044, 0.5, 0.2452], ["Ga", 0.7456, 0.75, 0.2452], ["P", 0.125, 0.375, 0.2044], ["As", 0.375, 0.125, 0.2044], ["P", 0.125, 0.875, 0.2044], ["As", 0.375, 0.625, 0.2044], ["P", 0.625, 0.375, 0.2044], ["As", 0.875, 0.125, 0.2044], ["P", 0.625, 0.875, 0.2044], ["As", 0.875, 0.625, 0.2044], ["Ga", 0.0044, 0.25, 0.1635], ["Ga", 0.2456, 0.0, 0.1635], ["Ga", 0.0044, 0.75, 0.1635], ["Ga", 0.2456, 0.5, 0.1635], ["Ga", 0.5044, 0.25, 0.1635], ["Ga", 0.7456, 0.0, 0.1635], ["Ga", 0.5044, 0.75, 0.1635], ["Ga", 0.7456, 0.5, 0.1635], ["P", 0.125, 0.125, 0.1226], ["As", 0.375, 0.375, 0.1226], ["P", 0.125, 0.625, 0.1226], ["As", 0.375, 0.875, 0.1226], ["P", 0.625, 0.125, 0.1226], ["As", 0.875, 0.375, 0.1226], ["P", 0.625, 0.625, 0.1226], ["As", 0.875, 0.875, 0.1226], ["Ga", 0.0034, 0.0007, 0.0805], ["Ga", 0.2381, 0.2557, 0.0811], ["Ga", 0.0049, 0.4926, 0.0799], ["Ga", 0.2479, 0.7521, 0.0809], ["Ga", 0.5032, 0.9991, 0.0822], ["Ga", 0.7435, 0.2554, 0.0819], ["Ga", 0.4966, 0.5067, 0.0815], ["Ga", 0.7501, 0.747, 0.0826], ["P", 0.1244, 0.374, 0.0348], ["As", 0.363, 0.1224, 0.0429], ["P", 0.1278, 0.8758, 0.0399], ["As", 0.3716, 0.6287, 0.0377], ["P", 0.6189, 0.3843, 0.0407], ["As", 0.8796, 0.1401, 0.0411], ["P", 0.6348, 0.8783, 0.0428], ["As", 0.8745, 0.6206, 0.0419], ["Ga", 0.0141, 0.2369, 0.9917], ["Ga", 0.219, 0.0209, 0.9979], ["Ga", 0.0208, 0.7305, 0.0023], ["Ga", 0.2278, 0.5206, 0.9931], ["Ga", 0.504, 0.2442, 0.0072], ["Ga", 0.7383, 0.0263, 0.0049], ["Ga", 0.5143, 0.7564, 0.0035], ["Ga", 0.7267, 0.5235, 0.0004], ["O", 0.4132, 0.3872, 0.7614], ["Si", 0.7457, 0.5435, 0.7899], ["O", 0.8546, 0.2085, 0.551], ["Si", 0.2804, 0.4114, 0.7805], ["O", 0.4311, 0.0814, 0.5005], ["O", 0.9977, 0.7086, 0.5102], ["O", 0.6027, 0.8998, 0.8195], ["O", 0.4774, 0.17, 0.8371], ["O", 0.2987, 0.2377, 0.6051], ["O", 0.1952, 0.8844, 0.5356], ["O", 0.5934, 0.1022, 0.9899], ["Si", 0.3316, 0.329, 0.9324], ["Si", 0.0809, 0.8625, 0.6441], ["O", 0.0128, 0.0605, 0.7335], ["O", 0.7073, 0.4686, 0.5568], ["O", 0.8158, 0.0201, 0.9534], ["O", 0.4352, 0.7969, 0.6924], ["O", 0.7228, 0.0368, 0.5856], ["O", 0.1744, 0.7647, 0.7615], ["O", 0.8154, 0.8275, 0.4496], ["Hf", 0.9256, 0.3592, 0.5688], ["Si", 0.1914, 0.3825, 0.6996], ["Si", 0.9101, 0.7002, 0.6699], ["Si", 0.7471, 0.9017, 0.6966], ["O", 0.894, 0.5683, 0.6877], ["O", 0.3535, 0.906, 0.4276], ["O", 0.7041, 0.675, 0.7706], ["O", 0.8311, 0.3443, 0.6898], ["Si", 0.4257, 0.8151, 0.9161], ["Hf", 0.9602, 0.9533, 0.8502], ["O", 0.6222, 0.6451, 0.9753], ["O", 0.6861, 0.3956, 0.4744], ["Hf", 0.2596, 0.8634, 0.4803], ["O", 0.6787, 0.5899, 0.425], ["O", 0.3989, 0.8458, 0.5791], ["O", 0.0603, 0.9391, 0.4626], ["Si", 0.6493, 0.7001, 0.93], ["Si", 0.837, 0.8758, 0.9413], ["Si", 0.3458, 0.2225, 0.6499], ["Si", 0.2706, 0.6992, 0.7902], ["O", 0.3847, 0.0843, 0.6578], ["O", 0.1954, 0.736, 0.4487], ["O", 0.7744, 0.0484, 0.8577], ["O", 0.2979, 0.9904, 0.7389], ["O", 0.4334, 0.2386, 0.9559], ["O", 0.2392, 0.2556, 0.6812], ["O", 0.6537, 0.8652, 0.7324], ["Si", 0.7799, 0.3363, 0.7344], ["Si", 0.5721, 0.0368, 0.4924], ["Si", 0.9767, 0.5723, 0.4948], ["O", 0.3856, 0.3326, 0.8878], ["O", 0.0773, 0.6933, 0.8731], ["Si", 0.5463, 0.4328, 0.754], ["O", 0.7864, 0.3151, 0.8928], ["O", 0.8165, 0.4563, 0.7589], ["O", 0.983, 0.1008, 0.889], ["O", 0.8822, 0.4443, 0.6216], ["Hf", 0.5137, 0.7786, 0.542], ["O", 0.4559, 0.86, 0.9624], ["O", 0.7682, 0.4428, 0.9579], ["Hf", 0.5277, 0.7249, 0.7347], ["Si", 0.778, 0.0865, 0.5446], ["O", 0.2464, 0.6714, 0.5652], ["O", 0.1478, 0.9235, 0.6826], ["O", 0.8382, 0.5803, 0.478], ["O", 0.9007, 0.8482, 0.9002], ["O", 0.8605, 0.9667, 0.5323], ["O", 0.3705, 0.5603, 0.6191], ["O", 0.5314, 0.5451, 0.721], ["O", 0.6168, 0.1121, 0.9098], ["O", 0.2635, 0.7645, 0.8331], ["Si", 0.9225, 0.4373, 0.6689], ["O", 0.2807, 0.436, 0.5598], ["Hf", 0.1332, 0.9409, 0.7534], ["O", 0.1309, 0.1471, 0.4302], ["O", 0.4757, 0.3013, 0.5224], ["O", 0.1295, 0.9211, 0.8814], ["O", 0.5193, 0.7072, 0.9082], ["O", 0.4718, 0.5848, 0.5502], ["Hf", 0.8114, 0.1475, 0.9061], ["O", 0.5942, 0.9086, 0.5135], ["O", 0.6113, 0.4809, 0.7937], ["O", 0.9419, 0.4968, 0.9046], ["Hf", 0.3298, 0.9414, 0.6857], ["O", 0.259, 0.5516, 0.7927], ["O", 0.2653, 0.1381, 0.8676], ["O", 0.4554, 0.3176, 0.6557], ["O", 0.4089, 0.7239, 0.7749], ["O", 0.8527, 0.4084, 0.4223], ["O", 0.0491, 0.7281, 0.6605], ["O", 0.9583, 0.9165, 0.6248], ["O", 0.6931, 0.892, 0.6531], ["Hf", 0.45, 0.49, 0.664], ["O", 0.8263, 0.562, 0.8278], ["O", 0.9035, 0.8161, 0.9775], ["O", 0.748, 0.6391, 0.904], ["Hf", 0.5644, 0.4471, 0.5155], ["Si", 0.8743, 0.0803, 0.7431], ["Hf", 0.7428, 0.8453, 0.7916], ["Si", 0.8603, 0.3962, 0.925], ["O", 0.3967, 0.7755, 0.4995], ["O", 0.6112, 0.5481, 0.6418], ["O", 0.0742, 0.9698, 0.807], ["O", 0.1936, 0.8577, 0.6138], ["O", 0.6768, 0.121, 0.5118], ["O", 0.3282, 0.4526, 0.9566], ["O", 0.9285, 0.277, 0.9467], ["O", 0.0894, 0.0972, 0.9738], ["Si", 0.3394, 0.5618, 0.5734], ["Si", 0.3739, 0.2194, 0.5007], ["O", 0.2028, 0.2633, 0.9321], ["O", 0.2831, 0.3212, 0.818], ["O", 0.8347, 0.2165, 0.754], ["O", 0.4683, 0.9414, 0.8936], ["O", 0.3473, 0.2682, 0.457], ["Si", 0.1873, 0.7861, 0.8735], ["Si", 0.2555, 0.817, 0.5725], ["O", 0.2906, 0.7746, 0.9082], ["O", 0.6937, 0.838, 0.9392], ["O", 0.7948, 0.0356, 0.7051], ["O", 0.1806, 0.3718, 0.7478], ["O", 0.9735, 0.4792, 0.5311], ["O", 0.121, 0.6311, 0.9769], ["Hf", 0.7874, 0.8826, 0.6046], ["Hf", 0.1579, 0.0977, 0.9115], ["Si", 0.3543, 0.2415, 0.8508], ["O", 0.5899, 0.0387, 0.4454], ["O", 0.8345, 0.9927, 0.7793], ["Hf", 0.4817, 0.0563, 0.9449], ["O", 0.0884, 0.3055, 0.5787], ["Hf", 0.5838, 0.0383, 0.8552], ["O", 0.6795, 0.7469, 0.5756], ["Hf", 0.9294, 0.8599, 0.4906], ["Si", 0.2305, 0.3003, 0.5686], ["O", 0.8404, 0.7027, 0.6275], ["O", 0.2958, 0.0257, 0.9477], ["Hf", 0.9023, 0.6468, 0.8733], ["O", 0.4828, 0.5195, 0.4695], ["Hf", 0.7219, 0.582, 0.6014], ["O", 0.2882, 0.4865, 0.6911], ["O", 0.6324, 0.3327, 0.7337], ["O", 0.8555, 0.8003, 0.7002], ["Si", 0.762, 0.492, 0.4508], ["O", 0.0566, 0.5233, 0.4587], ["O", 0.2555, 0.2216, 0.529], ["O", 0.8705, 0.8014, 0.8294], ["O", 0.0605, 0.4046, 0.6783]]}, "structure_after_r2scan": {"lattice_angstrom": [[11.115, 0.0, 0.0], [0.0, 11.115, 0.0], [0.0, 0.0, 33.995]], "sites_fractional": [["Ga", 0.0588, 0.0151, 0.4117], ["Ga", 0.2487, 0.2347, 0.4135], ["Ga", 0.0097, 0.4881, 0.4101], ["Ga", 0.2642, 0.7703, 0.4], ["Ga", 0.4878, 0.9773, 0.408], ["Ga", 0.7719, 0.2808, 0.396], ["Ga", 0.515, 0.5208, 0.4179], ["Ga", 0.755, 0.7428, 0.4068], ["P", 0.1376, 0.3733, 0.3707], ["As", 0.382, 0.126, 0.3687], ["P", 0.1301, 0.8828, 0.3629], ["As", 0.3854, 0.6214, 0.3695], ["P", 0.6135, 0.3818, 0.3681], ["As", 0.8816, 0.1123, 0.373], ["P", 0.624, 0.8648, 0.3685], ["As", 0.8926, 0.6266, 0.3673], ["Ga", 0.0075, 0.2489, 0.3297], ["Ga", 0.2534, 0.0088, 0.3257], ["Ga", 0.0081, 0.754, 0.3254], ["Ga", 0.2467, 0.5005, 0.3281], ["Ga", 0.5042, 0.2492, 0.3267], ["Ga", 0.7441, 0.9993, 0.3289], ["Ga", 0.5064, 0.7475, 0.3263], ["Ga", 0.749, 0.505, 0.3279], ["P", 0.125, 0.125, 0.2861], ["As", 0.375, 0.375, 0.2861], ["P", 0.125, 0.625, 0.2861], ["As", 0.375, 0.875, 0.2861], ["P", 0.625, 0.125, 0.2861], ["As", 0.875, 0.375, 0.2861], ["P", 0.625, 0.625, 0.2861], ["As", 0.875, 0.875, 0.2861], ["Ga", 0.0044, 0.0, 0.2452], ["Ga", 0.2456, 0.25, 0.2452], ["Ga", 0.0044, 0.5, 0.2452], ["Ga", 0.2456, 0.75, 0.2452], ["Ga", 0.5044, 0.0, 0.2452], ["Ga", 0.7456, 0.25, 0.2452], ["Ga", 0.5044, 0.5, 0.2452], ["Ga", 0.7456, 0.75, 0.2452], ["P", 0.125, 0.375, 0.2044], ["As", 0.375, 0.125, 0.2044], ["P", 0.125, 0.875, 0.2044], ["As", 0.375, 0.625, 0.2044], ["P", 0.625, 0.375, 0.2044], ["As", 0.875, 0.125, 0.2044], ["P", 0.625, 0.875, 0.2044], ["As", 0.875, 0.625, 0.2044], ["Ga", 0.0044, 0.25, 0.1635], ["Ga", 0.2456, 0.0, 0.1635], ["Ga", 0.0044, 0.75, 0.1635], ["Ga", 0.2456, 0.5, 0.1635], ["Ga", 0.5044, 0.25, 0.1635], ["Ga", 0.7456, 0.0, 0.1635], ["Ga", 0.5044, 0.75, 0.1635], ["Ga", 0.7456, 0.5, 0.1635], ["P", 0.125, 0.125, 0.1226], ["As", 0.375, 0.375, 0.1226], ["P", 0.125, 0.625, 0.1226], ["As", 0.375, 0.875, 0.1226], ["P", 0.625, 0.125, 0.1226], ["As", 0.875, 0.375, 0.1226], ["P", 0.625, 0.625, 0.1226], ["As", 0.875, 0.875, 0.1226], ["Ga", 0.0033, 0.0008, 0.0808], ["Ga", 0.2378, 0.2551, 0.0811], ["Ga", 0.0053, 0.4921, 0.0801], ["Ga", 0.2472, 0.7507, 0.0812], ["Ga", 0.503, 0.999, 0.0823], ["Ga", 0.7436, 0.2542, 0.082], ["Ga", 0.4969, 0.5056, 0.0817], ["Ga", 0.7501, 0.7459, 0.0827], ["P", 0.1224, 0.3716, 0.0346], ["As", 0.3601, 0.1187, 0.0429], ["P", 0.1249, 0.8727, 0.0403], ["As", 0.3688, 0.6247, 0.0379], ["P", 0.6168, 0.38, 0.0409], ["As", 0.8778, 0.1374, 0.0409], ["P", 0.6325, 0.8754, 0.043], ["As", 0.8717, 0.6169, 0.0419], ["Ga", 0.012, 0.2323, 0.9915], ["Ga", 0.2168, 0.0155, 0.998], ["Ga", 0.0182, 0.7268, 0.003], ["Ga", 0.2253, 0.5171, 0.9931], ["Ga", 0.5007, 0.2398, 0.0071], ["Ga", 0.7352, 0.0222, 0.0053], ["Ga", 0.5109, 0.7524, 0.0044], ["Ga", 0.7238, 0.5178, 0.0009], ["O", 0.4006, 0.3765, 0.7611], ["Si", 0.733, 0.5308, 0.7912], ["O", 0.8441, 0.2093, 0.5508], ["Si", 0.2686, 0.4006, 0.7809], ["O", 0.4234, 0.0722, 0.5015], ["O", 0.9961, 0.7113, 0.5087], ["O", 0.5967, 0.8887, 0.8213], ["O", 0.4693, 0.1618, 0.8374], ["O", 0.2771, 0.2217, 0.6062], ["O", 0.1927, 0.8716, 0.5333], ["O", 0.5899, 0.0972, 0.99], ["Si", 0.3256, 0.3228, 0.9326], ["Si", 0.0736, 0.8453, 0.6439], ["O", 0.0027, 0.0458, 0.7333], ["O", 0.7097, 0.4542, 0.5577], ["O", 0.8117, 0.0157, 0.9535], ["O", 0.4275, 0.7845, 0.6935], ["O", 0.7393, 0.0131, 0.5807], ["O", 0.1636, 0.754, 0.762], ["O", 0.832, 0.8291, 0.444], ["Hf", 0.9111, 0.3606, 0.5681], ["Si", 0.1791, 0.3694, 0.7004], ["Si", 0.9012, 0.687, 0.6723], ["Si", 0.7353, 0.8902, 0.6982], ["O", 0.8856, 0.5556, 0.6905], ["O", 0.3516, 0.8982, 0.4271], ["O", 0.6932, 0.6622, 0.7715], ["O", 0.8191, 0.333, 0.691], ["Si", 0.4201, 0.8093, 0.9169], ["Hf", 0.9537, 0.9444, 0.8514], ["O", 0.6178, 0.6396, 0.9764], ["O", 0.6876, 0.3931, 0.4744], ["Hf", 0.2607, 0.8451, 0.4784], ["O", 0.676, 0.5894, 0.4251], ["O", 0.39, 0.833, 0.5788], ["O", 0.0811, 0.936, 0.4594], ["Si", 0.6439, 0.6948, 0.9314], ["Si", 0.8317, 0.8708, 0.9423], ["Si", 0.3313, 0.2105, 0.6501], ["Si", 0.2594, 0.6879, 0.7908], ["O", 0.3749, 0.0736, 0.6583], ["O", 0.197, 0.7193, 0.4459], ["O", 0.7683, 0.0412, 0.8575], ["O", 0.2892, 0.9802, 0.7398], ["O", 0.4279, 0.2326, 0.9558], ["O", 0.2282, 0.2421, 0.6827], ["O", 0.6431, 0.8537, 0.734], ["Si", 0.768, 0.3232, 0.7355], ["Si", 0.5647, 0.0291, 0.4941], ["Si", 0.9725, 0.5737, 0.4953], ["O", 0.3779, 0.3253, 0.8877], ["O", 0.0692, 0.6859, 0.8745], ["Si", 0.5342, 0.4213, 0.7544], ["O", 0.7794, 0.3082, 0.8931], ["O", 0.8042, 0.4419, 0.7608], ["O", 0.977, 0.0926, 0.889], ["O", 0.8712, 0.4362, 0.6231], ["Hf", 0.5087, 0.7684, 0.5427], ["O", 0.4498, 0.8538, 0.9632], ["O", 0.7652, 0.4365, 0.9585], ["Hf", 0.5182, 0.7121, 0.736], ["Si", 0.7792, 0.0831, 0.5408], ["O", 0.2427, 0.6567, 0.5622], ["O", 0.1449, 0.9093, 0.681], ["O", 0.8349, 0.5823, 0.4774], ["O", 0.8929, 0.8418, 0.9009], ["O", 0.8685, 0.9881, 0.5189], ["O", 0.3622, 0.5576, 0.6196], ["O", 0.5204, 0.5331, 0.7213], ["O", 0.6118, 0.1039, 0.9098], ["O", 0.2529, 0.7536, 0.8335], ["Si", 0.9111, 0.4256, 0.6703], ["O", 0.2782, 0.4221, 0.5621], ["Hf", 0.125, 0.9308, 0.7546], ["O", 0.1099, 0.1605, 0.4242], ["O", 0.4687, 0.2935, 0.5217], ["O", 0.1235, 0.9125, 0.8822], ["O", 0.5148, 0.7018, 0.9091], ["O", 0.4698, 0.5706, 0.5511], ["Hf", 0.8055, 0.1405, 0.906], ["O", 0.5885, 0.9019, 0.5158], ["O", 0.5978, 0.4693, 0.7944], ["O", 0.9364, 0.4886, 0.9044], ["Hf", 0.3235, 0.9309, 0.6869], ["O", 0.2463, 0.5408, 0.7931], ["O", 0.2571, 0.1302, 0.8679], ["O", 0.4395, 0.3086, 0.6542], ["O", 0.398, 0.7113, 0.7756], ["O", 0.8513, 0.4088, 0.4219], ["O", 0.0402, 0.714, 0.6628], ["O", 0.9484, 0.8991, 0.6265], ["O", 0.6788, 0.8823, 0.6549], ["Hf", 0.4363, 0.4797, 0.6642], ["O", 0.8125, 0.5517, 0.8293], ["O", 0.9004, 0.8127, 0.9782], ["O", 0.7437, 0.6341, 0.9058], ["Hf", 0.5612, 0.4362, 0.5151], ["Si", 0.8643, 0.0673, 0.7433], ["Hf", 0.7346, 0.8321, 0.7929], ["Si", 0.8551, 0.3884, 0.9252], ["O", 0.3992, 0.7592, 0.4988], ["O", 0.6008, 0.5314, 0.6424], ["O", 0.0677, 0.9605, 0.8077], ["O", 0.1777, 0.8349, 0.6111], ["O", 0.6639, 0.1187, 0.5136], ["O", 0.3235, 0.4473, 0.9563], ["O", 0.9242, 0.2699, 0.9466], ["O", 0.0855, 0.0907, 0.9744], ["Si", 0.3357, 0.5498, 0.5735], ["Si", 0.3657, 0.2096, 0.5014], ["O", 0.1968, 0.2564, 0.9328], ["O", 0.2737, 0.3114, 0.8185], ["O", 0.8245, 0.2033, 0.7547], ["O", 0.4626, 0.9346, 0.8942], ["O", 0.3376, 0.2561, 0.4576], ["Si", 0.1805, 0.7773, 0.8745], ["Si", 0.2474, 0.8021, 0.5706], ["O", 0.2859, 0.7662, 0.9085], ["O", 0.6884, 0.8327, 0.9408], ["O", 0.7835, 0.0243, 0.7056], ["O", 0.1682, 0.36, 0.7485], ["O", 0.9649, 0.4861, 0.5329], ["O", 0.1194, 0.6291, 0.9771], ["Hf", 0.7769, 0.8647, 0.6078], ["Hf", 0.1514, 0.0908, 0.9121], ["Si", 0.3465, 0.2333, 0.8513], ["O", 0.585, 0.028, 0.4472], ["O", 0.8253, 0.9785, 0.7792], ["Hf", 0.477, 0.0508, 0.9455], ["O", 0.0748, 0.3037, 0.577], ["Hf", 0.5776, 0.031, 0.8554], ["O", 0.6726, 0.733, 0.5773], ["Hf", 0.9414, 0.8646, 0.4858], ["Si", 0.2174, 0.2899, 0.569], ["O", 0.8293, 0.6874, 0.6303], ["O", 0.2913, 0.0188, 0.9474], ["Hf", 0.8942, 0.6383, 0.8738], ["O", 0.4814, 0.5085, 0.4691], ["Hf", 0.713, 0.5672, 0.6029], ["O", 0.2749, 0.4739, 0.6911], ["O", 0.6205, 0.3196, 0.7348], ["O", 0.8439, 0.7886, 0.7017], ["Si", 0.7605, 0.4918, 0.4505], ["O", 0.0523, 0.517, 0.4603], ["O", 0.2475, 0.2122, 0.5297], ["O", 0.8642, 0.7913, 0.8302], ["O", 0.0485, 0.3898, 0.6789]]}, "definitions": "The barrier for holes is the channel's valence edge less the insulator's, and that for electrons is the insulator's conduction edge less the channel's. By our own rule, the glass's valence edge passes over one filled level for every 20 anions, which in oxides usually puts it 0.2 to 0.7 eV under the highest, and with nitrogen can put it further. Its conduction edge passes over up to as many empty levels that are spread over fewer than ten atoms.", "run_times": ["r²SCAN and HSE06 on the channel's crystal in our DFT code (8 atoms): 49 s on 16 vCPUs (AMD EPYC).", "melt, quench and vibrations of the glass with PET-MAD, 6 runs (105 atoms): 2,410 to 2,754 s each on 4 vCPUs (AMD EPYC).", "r²SCAN relaxation of the glass in our DFT code, 6 runs (105 atoms): 123 to 707 s each on 16 vCPUs (AMD EPYC, Intel Xeon).", "levels of the glass in our DFT code, once with HSE06 and twice with dielectric-dependent PBE0, 6 runs (105 atoms): 325 to 522 s each on 16 vCPUs (AMD EPYC).", "melt and quench of the insulator on the channel with PET-MAD, 10 runs (235 atoms): 543 to 1,776 s each on 16 vCPUs (AMD EPYC, Intel Xeon).", "r²SCAN relaxation of the stack in our DFT code, 10 runs (235 atoms): 222 to 761 s each on 16 vCPUs (AMD EPYC, Intel Xeon)."]}